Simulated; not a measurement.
{"step": "cyclo[CH2CH2CHCHCH]* → CpH* + H*", "abbreviations": {"CpH": "cyclopentadiene, C5H6"}, "face": "C49-TiSi₂(021)", "about": "Part of a network of reactions for the thermal atomic layer deposition of TiSi2 on itself. The slab was cut from the crystal at rev-vdW-DF2's lattice (a = 3.537, b = 13.585, c = 3.572 Å), and is 8.6 Å thick, with its lowest 56% of atoms held and Si outermost. In rev-vdW-DF2 it had the lowest surface energy, by only 0.1%, of 34 endings of 9 low-index faces that aren't polar, each in its smallest cell, at chemical potentials midway between those of the film's equilibria with its two neighbouring solids. In rev-vdW-DF2's tests of this slab with Cl, CO and an adatom, a finer k-mesh than the energies' moved an energy of adsorption by up to 0.010 eV (0.7%), a wider cell (where the site was the same) by 0.01 eV (0.8%), and more held layers by 0.04 eV (3.3%), where the percentages are of those energies' mean size. By rev-vdW-DF2's static energies this ending would take up more Si even at the film's Si-poor limit, so a lone fragment here binds to a face that would probably be partly covered. The solid TiSi2 of a cycle's reactions is the usual form, against which this one's static energy is -0.015 eV an atom in rev-vdW-DF2. The film is taken to be this form of the crystal, though it may grow in another, or be amorphous.", "method": "Plane-wave PAW DFT in our DFT code. rev-vdW-DF2 made the structures and vibrations, from starts that learned potentials proposed, and r²SCAN+rVV10, optB88-vdW and RPBE are single points on those structures. optB88-vdW is close kin to rev-vdW-DF2, so their agreement shows little, and RPBE has no dispersion, so it binds large fragments too weakly. A star marks what is adsorbed. Each fragment is alone in its cell on a clean face, where a film that grows is crowded and rough. Energies are electronic, with no zero-point energy unless they say so. The slab is Ti30Si60, with its lowest 50 atoms held, in a cell of 1.36 nm² by 25 Å, with a dipole correction. Its k-mesh is 2×2 shifted for structures and 3×3 for energies, which are extrapolated from a Gaussian smearing of 0.2 eV. Each energy had a search for lower electronic states. rev-vdW-DF2's also tested for a magnet, and the other methods have spin only where it found one. Wavenumbers are with the slab held still, so by the reduced mass the stretch of a bond to one of its atoms is too low, by up to about half where that atom is much the lighter. Reactants and products are each at their lowest found, and apart, from runs that aren't among those timed here. Atoms count as bonded within 1.22 times the sum of their covalent radii plus 0.1 Å, and hollows of different stacking aren't told apart.", "search": "The learned potential PET-MAD began 18 scans and 40 guesses with the bonds half made, and refined the lowest, which it also tried at 24 other places. Another learned potential climbed from 32 copies of the lowest tops. DFT tried 2 of the lowest paths, and a lower one may exist. Moves between sites and conformers are taken to be faster than the step. One calculator jumped between all these structures, which is the likely cause of any warning on its trajectory's energy.", "known_errors": ["Against 15 barriers of small molecules on Ru, Rh, Ir and NiAl, derived from measurements (three are those of functionals that match molecular beams, one of them RPBE), the mean absolute error was 0.41 eV (46% of the mean size) in rev-vdW-DF2, 0.50 (55%) in r²SCAN+rVV10, 0.35 (39%) in optB88-vdW and 0.16 (18%) in RPBE. On average rev-vdW-DF2 put the 7 from the gas 0.56 eV (77%) too low, the 5 splittings on the surface 0.29 eV (31%) too low and the 3 recombinations 0.28 eV (22%) too high. In rev-vdW-DF2, 29 differences between them of over 0.2 eV (0.87 on average) were 58% off, and 86% had the right sign. So rev-vdW-DF2 missed our pass mark (0.2 eV and 25%, with differences under 50% off and 85% right in sign). RPBE met it. Trends between faces are barely tested. No measured case had a halogen, a precursor or a large ligand, or was on Mo or a silicide.", "A random 162 steps were searched again on PET-MAD alone, about three times as hard and from another seed. In rev-vdW-DF2 its top was over 0.1 eV lower (about 14% of a typical barrier) in 24, and that much higher in 11. Only 10 of the lower ones were converged saddles that lead to the products, and those were at most 0.5 eV lower.", "As a test of the program alone, VASP made r²SCAN+rVV10 single points on the same structures for 1099 steps of smaller fragments without spin. Its barriers differed from our DFT code's by a mean 0.004 eV (0.6% of their mean size), and by at most 0.03."], "outcome": "The top is a saddle that was converged on DFT's forces, with a negative curvature along its mode. DFT relaxations from its two sides gave the structures before and after it. Those could stop at 0.05 eV/Å, so either may be a shelf and no true minimum.", "top_above_the_reactants_eV": {"rev-vdW-DF2": 1.07, "r²SCAN+rVV10": 1.09, "optB88-vdW": 1.08, "RPBE": 0.99, "range": "0.10 eV, 9% of their mean size (0.02 eV without RPBE)"}, "reaction_energy_eV": {"rev-vdW-DF2": 0.08, "r²SCAN+rVV10": -0.03, "optB88-vdW": 0.11, "RPBE": 0.17, "range": "0.20 eV, of values near zero (0.14 eV without RPBE)", "signs": "too near zero to tell"}, "rates": {"about": "By transition-state theory, at kT/h over the highest in free energy of the top and the two sides, with no tunnelling, diffusion or count of equivalent paths. Where two fragments meet, a constant is per site, and is to be multiplied by both coverages. The adsorbate's atoms vibrate harmonically on a rigid slab, with imaginary modes and those under 50 cm⁻¹ raised to that, which understates the entropy of what is loosely bound.", "°C": [200, 300, 400], "forward": {"rev-vdW-DF2_zero_point_change_to_the_top_eV": -0.19, "rev-vdW-DF2_prefactor_over_the_top_at_300_°C_per_s": "1.0e+13", "log10_rate_constant_per_s": {"rev-vdW-DF2": [3.6, 5.3, 6.5], "r²SCAN+rVV10": [3.3, 5.1, 6.3], "optB88-vdW": [3.5, 5.2, 6.5], "RPBE": [4.5, 6.0, 7.1], "range": [1.2, 0.9, 0.8], "range_without_RPBE": [0.3, 0.2, 0.2]}}, "backward": {"rev-vdW-DF2_zero_point_change_to_the_top_eV": -0.07, "rev-vdW-DF2_prefactor_over_the_top_at_300_°C_per_s": "4.1e+13", "log10_rate_constant_per_s": {"rev-vdW-DF2": [3.7, 5.5, 6.7], "r²SCAN+rVV10": [2.3, 4.3, 5.8], "optB88-vdW": [3.9, 5.7, 6.9], "RPBE": [5.6, 7.0, 8.1], "range": [3.3, 2.7, 2.3], "range_without_RPBE": [1.6, 1.4, 1.1]}}}, "in_rev-vdW-DF2": {"apart": {"cyclo[CH2CH2CHCHCH]*": "C to 1 Si", "CpH*": "C to 1 Si (×2)", "H*": "H to 1 Si"}, "along_the_path": {"before": {"eV_against_the_top_on_the_structures_mesh": -1.02, "parting_C5–H6_Å": 1.11, "bonded": "C to 1 Si"}, "top": {"eV_against_the_top_on_the_structures_mesh": 0.0, "parting_C5–H6_Å": 1.83, "bonded": "H to 1 Si; C to 1 Si"}, "after": {"eV_against_the_top_on_the_structures_mesh": -0.69, "parting_C5–H6_Å": 3.65, "bonded": "C to 1 Si (×2); H to 1 Si"}}, "at_the_top": {"bonds_to_the_slab_Å": {"H6–Si(s)": [1.58], "C11–Si(s)": [2.0]}, "own_bonds_Å": {"C1–C3": 1.39, "C3–C5": 1.4, "C5–C8": 1.5, "C1–C11": 1.47, "C8–C11": 1.55}, "bader_charge_e": -0.85, "bader_charges_e": {"C1": -0.06, "C3": -0.01, "C5": -0.05, "C8": 0.02, "C11": -0.51}, "work_function_eV": {"clean": 4.95, "with_it": 4.26}, "largest_move_of_a_slab_atom_Å": 0.2, "wavenumbers_cm-1": "414i 66 79 114 179 212 294 450 568 668 703 733 758 789 853 892 902 934 999 1012 1058 1074 1120 1206 1251 1290 1366 1393 1422 1566 2888 2917 2966 3100 3111 3124", "structure_Å": "C1 0.00 0.00 2.24; H2 -1.08 -0.15 2.32; C3 0.97 -0.86 2.76; H4 0.77 -1.83 3.19; C5 2.24 -0.27 2.64; H6 3.05 -0.93 1.14; H7 3.13 -0.63 3.15; C8 2.08 1.14 2.16; H9 2.85 1.44 1.43; H10 2.18 1.83 3.01; C11 0.62 1.19 1.64; H12 0.10 2.14 1.83; Si(s) 3.12 -1.35 -0.38; Si(s) 0.41 0.96 -0.34"}}, "run_times": ["a search for a fragment's poses with the learned potential PET-MAD (102 atoms): 522 s on 16 vCPUs (AMD EPYC).", "a search for a step's saddles with the learned potential PET-MAD (102 atoms): 2,406 s on 16 vCPUs (Intel Xeon).", "rev-vdW-DF2 search for a saddle and its ends in our DFT code, with the learned potential PET-MAD choosing the steps (102 atoms): 689 s on 16 vCPUs (AMD EPYC).", "rev-vdW-DF2 relaxation of a slab in our DFT code (90 atoms): 52 s on 16 vCPUs (Intel Xeon).", "rev-vdW-DF2 single point on a slab in our DFT code, with a search for lower electronic states, 3 runs (90 to 102 atoms): 31 to 283 s each on 16 vCPUs (AMD EPYC, Intel Xeon).", "r²SCAN+rVV10 single point on a slab in our DFT code, with a search for lower electronic states, 2 runs (90 to 102 atoms): 119 to 139 s each on 16 vCPUs (AMD EPYC).", "optB88-vdW single point on a slab in our DFT code, with a search for lower electronic states, 2 runs (90 to 102 atoms): 33 to 92 s each on 16 vCPUs (AMD EPYC, Intel Xeon).", "RPBE single point on a slab in our DFT code, with a search for lower electronic states, 2 runs (90 to 102 atoms): 34 to 44 s each on 16 vCPUs (AMD EPYC).", "searches for saddles and their ends with a learned potential, and not DFT (102 atoms): 16 s on one shared H100.", "rev-vdW-DF2 force constants of an adsorbate by finite differences in our DFT code, 2 runs (102 atoms): 1,022 to 1,623 s each on 16 vCPUs (Intel Xeon)."]}